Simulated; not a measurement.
{"formula": "Rb2CaUTe4", "space_group": "P2/m", "property": "altermagnetism and spin splitting", "method": {"name": "r²SCAN+rVV10", "program": "dft", "known_error": "Its classing of a given order agreed with a second analysis for all 137 antiferromagnets in our tests, so it is as sure as the calculated order and structure."}, "notes": ["These values belong to the calculated collinear order, which may well not be the real one, and another order would have others.", "The values leave out spin–orbit coupling.", "The remaining notes are on the crystal's structure and ground state.", "A partly filled 5f shell has several states in r²SCAN, and a calculation can end in one that is up to 0.1 eV per atom above the lowest, with another gap and another ranking of the magnetic orders.", "The moments on uranium are the spins alone, without the orbital moment, which opposes the spin and is usually as large or larger. The real moments on uranium, and their order, may be quite different, or they may vanish.", "With moments on an open 5f shell, the gap in r²SCAN+rVV10 was typically one to two thirds of HSE06's in our tests, both without spin–orbit coupling, which may narrow them.", "r²SCAN+rVV10 can choose the wrong magnetic order, or give one to a crystal that really has none."], "caution": "The crystal's structure or ground state is in some doubt; see the notes after the results.", "values": {"is_altermagnet": false, "largest_spin_moment_within_a_sphere_μB": 2.15}, "structure": {"cell": {"a": 7.853, "b": 4.617, "c": 8.792, "beta": 107.48}, "sites": [["Rb", "1a", 0, 0, 0], ["Rb", "1e", 0.5, 0.5, 0], ["Ca", "1f", 0, 0.5, 0.5], ["U", "1g", 0.5, 0, 0.5], ["Te", "2m", 0.2474, 0, 0.7022], ["Te", "2n", 0.2734, 0.5, 0.297]], "relaxed_in": "r²SCAN+rVV10", "starting_structure": "a calculated one from the Alexandria database"}, "ground_state": {"method": "r²SCAN+rVV10", "program": "dft", "energy_above_hull_meV_per_atom": 0, "magnetic_order": "antiferromagnetic"}, "notes_on_the_results": {"notes": ["In the calculated order, spins are opposed in all of the U–U pairs at 4.62 Å. The real crystal's pattern can be another.", "It isn't an altermagnet, since a translation takes one spin's atoms to the other's, which makes the two spins' bands the same at every k-point. None of the orders that were searched is one.", "The remaining notes are on the crystal's structure and ground state.", "The ground state's band edges weren't searched for again with spin–orbit coupling, so its gap with that may be too wide."]}}